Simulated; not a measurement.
{"series": "Guests making the same hops into vacancies of amorphous W₄N, in which only the guest changes", "guest": "Zr", "host": "amorphous W₄N", "what": "One Zr atom on a site of W, hopping into a vacancy of that site's element beside it. A real glass needn't diffuse by vacancies, which can close up, above all when it's warm.", "method": "Plane-wave PAW DFT in our DFT code, in neutral cells at the host's own lattice, with a Gaussian smearing of 0.1 eV and no vibrational terms. r²SCAN relaxed the atoms to about 0.025 eV/Å, and ran climbing-image elastic bands to 0.06, at the one k-point (¼, ¼, ¼) and without the program's default test that a top has only one unstable direction. Its energies are single points with a search for lower electronic states, on a shifted 2×2×2 mesh, with a smooth cutoff centred on 510 eV, and are extrapolated to no smearing. PBEsol and RPBE have the same structures, scaled to the host's volume in that functional, with no relaxation or search of their own, so a very low barrier can come out negative. They start from r²SCAN's state, or for a foreign guest from V to Ni afresh, with a moment on it.", "search": "The learned potential PET-MAD-S 1.6 tried 24 random vacancies, each with up to three of its nearest like atoms. 24 stayed open at both ends of a hop with a barrier, and each took its easiest such hop. r²SCAN ran 12 of them for the host's own atom, and these are among those that it confirmed. So they aren't a fair sample of all its sites, and probably favour that atom over a guest. A guest starts from that atom's band. The potential also relaxed three bowed paths for it, and r²SCAN ran the lowest that went another way, if that was about as low. Other neighbours' hops, and the vacancy's way back round the guest, weren't tried.", "definitions": "The substitution energy is that of exchanging a host atom for the guest, with both elements as reservoirs. It and the binding count from any lower state to which the host relaxed once its atom was put back (host_settled_by_eV). A vacancy's formation energy is against its own element too. The binding is positive where the guest makes the vacancy cheaper to form. The barrier is the path's top over its start. The activation over the host's own atom is the guest's barrier, less that atom's on the same hop and less the binding. An element's reference is its crystal, relaxed in each functional: hexagonal close-packed Zr; body-centred cubic W. A rate is (kT/h) exp(−barrier/kT), with that prefactor assumed, for a guest that is already at the start. It ignores the hop back, and so is no rate of diffusion. Neighbours lie within 0.45 Å of the sum of the two covalent radii. Charges and volumes are Bader's, and are null where the program warned of unstable basins at or beside the guest, and for Be, whose charges proved erratic. Moments are Hirshfeld's, and in a host that is otherwise no magnet a small one on the cell alone may be an artefact. atoms_near lists those within 3.6 Å of the guest, by their x, y and z from it in Å. band is at the one k-point, and gives each image's distance of the guest from its start in Å, and its energy in eV. Of the other bands, an unfinished one was usually stopped as too high, so its top is no saddle, and one to no well ends under 0.05 eV below its top. band's_warnings are the program's own codes. estimated_change_at_a_relaxed_volume_eV comes from the pressures and the bulk modulus, and isn't included in any value.", "lab_check": "This sort of host hasn't been checked. In metallic glasses, changes between guests in the main method's mean activation over the host's own atom missed those in measured activation energies of diffusion by 105% of their size.", "known_errors": "Sites differ, and one guest's barriers in one host scatter by a median 60% of their mean. A missed path leaves a barrier too high. Twice as many bowed paths from another seed moved 48 barriers by a mean of 0.000 eV (0.0% of their mean size). Going from the one k-point to the mesh moved 1309 barriers of voids and vacancies by a mean of 0.05 eV (5% of their mean size), and a 3×3×3 mesh then moved 16 voids' barriers by a mean of 0.02 eV (1% of their mean size). VASP's r²SCAN, on the same structures, differed from 23 barriers by a mean of 0.005 eV (0.5% of their mean size). The test of a top's order left 13 voids' barriers unchanged, 12 of them in metallic glasses. Three more, in trial cells of nitrides, gave no comparison, as the repeat found a lower start. No larger cell was tried.", "the_host": {"cells": "3 periodic cells with no surface, chosen from four or five for a low energy and no strong Bragg peak, though so small a cell can be partly ordered or demixed. Learned potentials quenched them from the melt (NEP89, under 1 GPa, at about 200 and 600 K/ps; PET-MAD-S 1.6 at about 1000 K/ps), with springs to keep hot anions from pairing. The learned PET-MAD-S 1.6 annealed each briefly and kept whichever of 550 or more local disturbances, swaps of unlike atoms among them, lowered it, and r²SCAN relaxed it to about zero stress. Such a glass can still settle further, and a deposited film can be more porous, less pure or crystalline.", "atoms_in_a_cell": {"N": 20, "W": 80}, "in_r²SCAN_without_spin": {"density_g_cm3": 17.42, "one_cell's_rough_bulk_modulus_GPa": 300, "states_at_the_Fermi_level_per_eV_and_atom": 0.53, "mean_Bader_charges_e": {"N": -1.56, "W": 0.39}}}, "over_the_hops": {"on_W_sites": {"substitution_energy_eV": {"count": 4, "mean": {"r²SCAN": -0.19, "PBEsol": -0.17, "RPBE": -0.14}, "r²SCAN's_range": [-0.89, 0.79], "r²SCAN's_standard_error": 0.39, "methods'_agreement_beyond_0.05_eV": {"on_each_member's_sign": {"agree": 4, "disagree": 0}, "on_each_pair's_order": {"agree": 6, "disagree": 0}}}, "binding_to_the_vacancy_eV": {"count": 1, "mean": {"r²SCAN": 0.71, "PBEsol": 0.64, "RPBE": 0.62}, "methods'_agreement_beyond_0.05_eV": {"on_each_member's_sign": {"agree": 1, "disagree": 0}}}, "barrier_eV": {"count": 1, "mean": {"r²SCAN": 0.13, "PBEsol": 0.07, "RPBE": 0.11}, "methods'_agreement_beyond_0.05_eV": {"on_each_member's_sign": {"agree": 1, "disagree": 0}}}, "activation_over_the_host's_own_atom_eV": {"count": 1, "mean": {"r²SCAN": -2.08, "PBEsol": -1.93, "RPBE": -1.9}, "methods'_agreement_beyond_0.05_eV": {"on_each_member's_sign": {"agree": 1, "disagree": 0}}}}}, "hops": [{"hop": 1, "cell": 1, "between_sites_of": "W", "barrier_eV": {"r²SCAN": 0.13, "PBEsol": 0.07, "RPBE": 0.11}, "end_over_start_eV": {"r²SCAN": -0.34, "PBEsol": -0.48, "RPBE": -0.41}, "substitution_energy_eV": {"r²SCAN": 0.79, "PBEsol": 0.74, "RPBE": 0.77}, "binding_to_the_vacancy_eV": {"r²SCAN": 0.71, "PBEsol": 0.64, "RPBE": 0.62}, "activation_over_the_host's_own_atom_eV": {"r²SCAN": -2.08, "PBEsol": -1.93, "RPBE": -1.9}, "barrier_of_the_host's_own_atom_eV": {"r²SCAN": 1.49, "PBEsol": 1.36, "RPBE": 1.4}, "vacancy's_formation_energy_with_no_guest_eV": {"r²SCAN": 2.78, "PBEsol": 2.84, "RPBE": 2.61}, "log10_of_the_hop's_rate_per_s": {"100 °C": {"r²SCAN": 11.1, "PBEsol": 11.9, "RPBE": 11.4, "spread": 0.8}, "400 °C": {"r²SCAN": 12.2, "PBEsol": 12.6, "RPBE": 12.3, "spread": 0.4}}, "in_r²SCAN": {"with_no_vacancy": {"distance_from_the_site_Å": 0.1, "neighbours": {"W": {"count": 12, "shortest_Å": 2.66, "mean_Å": 2.87}}, "charge_e": 1.27, "volume_Å³": 12.2, "moment_μB": 0.0}, "at_the_start": {"neighbours": {"W": {"count": 11, "shortest_Å": 2.64, "mean_Å": 2.94}}, "charge_e": 1.35, "volume_Å³": 13.5, "moment_μB": 0.0, "atoms_near": "W -1.38 -1.79 1.36; W 2.78 0.03 0.48; W 1.67 1.41 -1.79; W -2.65 -0.48 -0.88; W -0.52 -0.27 -2.80; W 0.85 0.08 2.75; W -0.69 2.53 -1.32; W 1.32 2.45 1.04; W 2.05 -1.63 -1.66; W -0.53 -2.72 -1.42; W 1.89 -2.21 1.71"}, "at_the_top": {"neighbours": {"W": {"count": 15, "shortest_Å": 2.63, "mean_Å": 3.22}}, "charge_e": 1.39, "volume_Å³": 13.8, "moment_μB": 0.0, "atoms_near": "W -1.09 -2.12 1.10; W -2.40 -0.78 -1.13; W -0.37 2.30 -1.60; W 1.26 -0.21 2.53; W 1.64 2.21 0.81; W -0.23 -0.52 -2.95; W 1.95 1.14 -2.00; W 3.01 -0.19 0.22; W -0.26 -2.97 -1.66; W 2.27 -1.89 -1.82"}, "moving_most_across_the_top": "the guest", "at_the_end": {"neighbours": {"W": {"count": 14, "shortest_Å": 2.69, "mean_Å": 3.1}}, "charge_e": 1.3, "volume_Å³": 13.4, "moment_μB": 0.0}, "jump_Å": 1.64, "neighbours_left_behind": 3, "other_atoms_that_moved_over_1_Å": [], "band": [[0.0, 0.0], [0.1, 0.03], [0.5, 0.05], [0.9, -0.06], [1.3, -0.13], [1.6, -0.2], [1.6, -0.34]], "moved_with_spin": false, "rise_in_the_cell's_pressure_from_start_to_top_GPa": -0.38, "estimated_change_at_a_relaxed_volume_eV": {"barrier": -0.01}}}, {"hop": 2, "cell": 1, "between_sites_of": "W", "no_barrier": "The guest hardly rests at its start, as its path rises by under 0.05 eV, on the band or in the single points.", "no_binding": "The pair falls from its start with hardly any barrier, so that is no resting place.", "substitution_energy_eV": {"r²SCAN": -0.73, "PBEsol": -0.67, "RPBE": -0.68}, "barrier_of_the_host's_own_atom_eV": {"r²SCAN": 0.72, "PBEsol": 0.54, "RPBE": 0.64}, "vacancy's_formation_energy_with_no_guest_eV": {"r²SCAN": 2.78, "PBEsol": 2.98, "RPBE": 2.64}, "in_r²SCAN": {"with_no_vacancy": {"distance_from_the_site_Å": 0.1, "neighbours": {"N": {"count": 2, "shortest_Å": 2.13, "mean_Å": 2.15}, "W": {"count": 12, "shortest_Å": 2.75, "mean_Å": 3.01}}, "charge_e": 1.55, "volume_Å³": 12.1, "moment_μB": 0.0}, "at_the_start": {"neighbours": {"N": {"count": 2, "shortest_Å": 2.14, "mean_Å": 2.18}, "W": {"count": 12, "shortest_Å": 2.86, "mean_Å": 3.2}}, "charge_e": 1.67, "volume_Å³": 13.7, "moment_μB": 0.0, "atoms_near": "N 0.56 1.10 -1.75; N -0.28 -2.14 -0.48; W -1.20 0.40 2.56; W -1.12 2.27 -1.39; W -0.29 -2.37 1.68; W 1.80 -2.27 -0.58; W 0.04 2.77 1.12; W 2.40 0.30 -1.90; W -2.38 -2.12 -0.14; W -0.46 0.07 -3.26; W -3.01 0.09 -1.65; W -2.91 1.81 0.81; W -1.25 -2.20 -2.48"}}}, {"hop": 3, "cell": 2, "between_sites_of": "W", "no_barrier": "From both sites the guest relaxed to within 1 Å of one place, so it makes no hop between them.", "no_binding": "The guest's places with and without the vacancy are 1.5 Å apart, so the difference between two sites might count as binding.", "substitution_energy_eV": {"r²SCAN": 0.09, "PBEsol": 0.08, "RPBE": 0.13}, "barrier_of_the_host's_own_atom_eV": {"r²SCAN": 0.39, "PBEsol": 0.3, "RPBE": 0.37}, "vacancy's_formation_energy_with_no_guest_eV": {"r²SCAN": 1.91, "PBEsol": 2.06, "RPBE": 1.84}, "in_r²SCAN": {"with_no_vacancy": {"distance_from_the_site_Å": 0.2, "neighbours": {"N": {"count": 1, "shortest_Å": 2.91, "mean_Å": 2.91}, "W": {"count": 12, "shortest_Å": 2.7, "mean_Å": 2.95}}, "charge_e": 1.28, "volume_Å³": 13.1, "moment_μB": 0.0}, "at_the_start": {"neighbours": {"W": {"count": 16, "shortest_Å": 2.8, "mean_Å": 3.28}}, "charge_e": 1.48, "volume_Å³": 14.7, "moment_μB": 0.0, "atoms_near": "W 2.09 1.84 0.31; W 1.68 -1.09 2.00; W -0.98 -2.73 0.48; W -0.21 2.52 -1.55; W -2.26 -1.35 -1.48; W -0.48 0.35 -3.06; N -3.25 0.36 -0.48; W -0.33 3.17 0.89; W 0.23 -2.62 -2.05; W 2.33 0.95 -2.25; W -2.68 2.12 0.52; W -3.17 -0.65 1.29; W -1.68 1.21 2.82; W 1.91 -2.94 0.09; W 1.17 1.77 2.83; W 3.51 -0.57 -0.20"}}}, {"hop": 4, "cell": 3, "between_sites_of": "W", "no_barrier": "From both sites the guest relaxed to within 1 Å of one place, so it makes no hop between them.", "no_binding": "The guest's places with and without the vacancy are 1.4 Å apart, so the difference between two sites might count as binding.", "substitution_energy_eV": {"r²SCAN": -0.89, "PBEsol": -0.82, "RPBE": -0.78}, "barrier_of_the_host's_own_atom_eV": {"r²SCAN": 0.61, "PBEsol": 0.49, "RPBE": 0.56}, "vacancy's_formation_energy_with_no_guest_eV": {"r²SCAN": 2.11, "PBEsol": 2.2, "RPBE": 1.99}, "in_r²SCAN": {"with_no_vacancy": {"distance_from_the_site_Å": 0.4, "neighbours": {"N": {"count": 1, "shortest_Å": 2.29, "mean_Å": 2.29}, "W": {"count": 13, "shortest_Å": 2.65, "mean_Å": 3.14}}, "charge_e": 1.41, "volume_Å³": 13.7, "moment_μB": 0.0}, "at_the_start": {"neighbours": {"N": {"count": 1, "shortest_Å": 2.2, "mean_Å": 2.2}, "W": {"count": 13, "shortest_Å": 2.81, "mean_Å": 3.23}}, "charge_e": 1.53, "volume_Å³": 14.7, "moment_μB": 0.0, "atoms_near": "N 1.66 -1.22 0.76; W -1.14 -0.16 2.56; W 0.86 -0.79 -2.61; W -1.35 -1.96 -1.95; W 2.33 1.97 -0.61; N -1.47 2.14 -1.73; W -2.22 -2.13 0.67; W 2.84 -1.13 -0.90; W 0.65 -2.75 1.54; W 1.42 1.93 2.21; W 3.04 0.12 1.43; W -1.13 2.63 1.78; W -3.21 0.48 1.22; W 0.40 2.25 -2.64; N 0.88 3.33 -0.91; W -1.65 0.60 -3.14"}}}], "run_times": ["r²SCAN relaxations and elastic bands in our DFT code, for a hop into a vacancy, 3 runs (99 atoms): 30 to 52 s each on one H200.", "searches for lower electronic states, and single points in r²SCAN, PBEsol and RPBE, in our DFT code, 7 runs (99 to 100 atoms): 28 to 94 s each on one H200.", "a search for paths on the learned potential PET-MAD-S 1.6, 4 runs (99 atoms): 58 to 170 s each on 4 vCPUs (AMD EPYC).", "r²SCAN relaxations and elastic bands in our DFT code, for a hop into a vacancy, 5 runs (99 atoms): 16 to 38 s each on one H100.", "searches for lower electronic states, and single points in r²SCAN, PBEsol and RPBE, in our DFT code, 8 runs (99 to 100 atoms): 30 to 85 s each on one H100.", "r²SCAN relaxations in our DFT code, of a guest on the host's site, 4 runs (100 atoms): 126 to 206 s each on 8 vCPUs (AMD EPYC, AMD EPYC 9755).", "r²SCAN relaxation of an element's crystal in our DFT code, 2 runs (1 to 2 atoms): 9 to 12 s each on 8 vCPUs (AMD EPYC).", "PBEsol relaxation of an element's crystal in our DFT code, 2 runs (1 to 2 atoms): 7 to 8 s each on 8 vCPUs (AMD EPYC).", "RPBE relaxation of an element's crystal in our DFT code, 2 runs (1 to 2 atoms): 8 to 9 s each on 8 vCPUs (AMD EPYC)."]}